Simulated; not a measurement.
{"formula": "Fr3Hg2Cl2F5", "space_group": "I4/mmm", "property": "electric field gradients and quadrupole couplings", "method": {"name": "r²SCAN+rVV10", "program": "dft", "known_error": "These runs use's own PAW data, which differ from the ground state's."}, "notes": ["The gradients are for atoms at rest. Vzz is the tensor's principal value of largest size. A coupling is the size of eQVzz/h, for the isotope's tabulated quadrupole moment Q (Stone, IAEA, INDC(NDS)-0833, 2021). A site's number counts its element's sites in the structure's order.", "Spin–orbit coupling is left out, which can move the gradients at and beside Hg. In our tests it moved some heavy elements' by next to nothing, and Bi's in Bi₂Se₃ by over half.", "We haven't compared a gradient at Fr1, Fr2 and Hg with measurement, so the known error doesn't cover it.", "The remaining notes are on the crystal's structure and ground state.", "Nearly all the compounds of Fr from which the hull is built are copies of like elements' compounds, so a missing competing phase is likelier than usual.", "The gap of a halide in r²SCAN+rVV10 is typically 25 to 35% too narrow, by our tests."], "values": {"sites": {"Fr1": {"Vzz_1e21_V_per_m2": 4.32, "asymmetry": 0.0}, "Fr2": {"Vzz_1e21_V_per_m2": 9.13, "asymmetry": 0.0}, "Hg": {"Vzz_1e21_V_per_m2": -15.4, "asymmetry": 0.0, "Vzz_axis": "along c (towards a neighbouring F)", "isotope": "201Hg", "quadrupole_coupling_size_MHz": 144, "highest_NQR_line_MHz": 72.1}, "Cl": {"Vzz_1e21_V_per_m2": 15.0, "asymmetry": 0.0, "isotope": "35Cl", "quadrupole_coupling_size_MHz": 29.6, "highest_NQR_line_MHz": 14.8}, "F1": {"Vzz_1e21_V_per_m2": 15.1, "asymmetry": 0.0}, "F2": {"Vzz_1e21_V_per_m2": 10.1, "asymmetry": 0.06}}}, "structure": {"cell": {"a": 4.809, "c": 24.85}, "sites": [["Fr", "2a", 0, 0, 0], ["Fr", "4e", 0, 0, 0.1654], ["Hg", "4e", 0, 0, 0.4105], ["Cl", "4e", 0, 0, 0.3093], ["F", "2b", 0, 0, 0.5], ["F", "8g", 0, 0.5, 0.085]], "relaxed_in": "r²SCAN+rVV10", "starting_structure": "a guess, made by putting other elements into another crystal's structure, with its cell estimated from like compounds, by learned potentials and a fit to DFT's volumes"}, "ground_state": {"method": "r²SCAN+rVV10", "program": "dft", "energy_above_hull_meV_per_atom": 10, "magnetic_order": "none"}, "run_times": {"this_property": ["r²SCAN+rVV10 single point with electric field gradients (12 atoms, 128 k-points): 31 s on 4 vCPUs (Intel Xeon)."]}}